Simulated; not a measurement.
{"formula": "MgCd4S5", "space_group": "R3m", "property": "infrared spectrum", "method": {"name": "r²SCAN+rVV10, from the harmonic vibrations at Γ and the Born charges, with the response to a field in r²SCAN", "program": "dft", "known_error": "In our tests of r²SCAN on 200 measured infrared and Raman lines of 41 crystals, half of the frequencies were within 1.6% and nine in ten within 7%, soft ones worst, but no intensity was compared with a measurement."}, "notes": ["By symmetry, the optical modes are 9A1 + 9E, seen in both Raman and infrared spectra.", "The lines are at their harmonic, transverse frequencies. Stability away from Γ wasn't calculated. Only some are described one by one, mostly the strongest. Intensities are areas, averaged over directions and for a mole of the formula as it's written. A relative one has the largest as 100. Brackets give the direction of the field that is absorbed. Only the main shares of the kinetic energy are given. A line with no motion named may still stretch bonds.", "The remaining notes are on the crystal's structure and ground state.", "The gap in r²SCAN+rVV10 is typically 20 to 30% too narrow, by our tests."], "values": {"infrared_active_lines": 18, "strongest_line_cm-1": 239, "its_intensity_km_per_mol": 1410, "total_intensity_km_per_mol": 2990, "highest_polar_longitudinal_frequency_cm-1": 394, "lines": [{"frequency_cm-1": 29, "symmetry": "E (⊥ c)", "relative_intensity": 0, "raman_active": true, "kinetic_energy": "Cd 80%, S 20%"}, {"frequency_cm-1": 184, "symmetry": "A1 (∥ c)", "relative_intensity": 5, "raman_active": true, "kinetic_energy": "S 42%, Cd 30%, Mg 27%"}, {"frequency_cm-1": 239, "symmetry": "E (⊥ c)", "relative_intensity": 100, "raman_active": true, "kinetic_energy": "S 79%, Cd 21%", "motion": "stretches Cd–S"}, {"frequency_cm-1": 250, "symmetry": "E (⊥ c)", "relative_intensity": 3, "raman_active": true, "kinetic_energy": "S 82%, Cd 18%", "motion": "stretches Cd–S"}, {"frequency_cm-1": 254, "symmetry": "A1 (∥ c)", "relative_intensity": 52, "raman_active": true, "kinetic_energy": "S 76%, Cd 16%", "motion": "stretches Cd–S"}, {"frequency_cm-1": 321, "symmetry": "E (⊥ c)", "relative_intensity": 35, "raman_active": true, "kinetic_energy": "Mg 56%, S 44%", "motion": "stretches Mg–S"}, {"frequency_cm-1": 376, "symmetry": "A1 (∥ c)", "relative_intensity": 16, "raman_active": true, "kinetic_energy": "Mg 55%, S 44%", "motion": "stretches Mg–S"}], "all_absorbing_lines_cm-1": [29, 30, 38, 61, 82, 95, 132, 184, 239, 244, 250, 254, 255, 297, 303, 303, 321, 376], "their_relative_intensities": [0, 0, 0, 0, 0, 0, 0, 5, 100, 0, 3, 52, 0, 0, 0, 0, 35, 16]}, "structure": {"cell": {"a": 4.108, "c": 50.327}, "sites": [["Mg", "3a", 0, 0, 0], ["Cd", "3a", 0, 0, 0.2], ["Cd", "3a", 0, 0, 0.398], ["Cd", "3a", 0, 0, 0.6008], ["Cd", "3a", 0, 0, 0.7991], ["S", "3a", 0, 0, 0.1497], ["S", "3a", 0, 0, 0.3476], ["S", "3a", 0, 0, 0.5506], ["S", "3a", 0, 0, 0.7488], ["S", "3a", 0, 0, 0.9516]], "relaxed_in": "r²SCAN+rVV10", "starting_structure": "a calculated one from the Alexandria database"}, "ground_state": {"method": "r²SCAN+rVV10", "program": "dft", "energy_above_hull_meV_per_atom": 16, "magnetic_order": "none"}, "notes_on_the_results": {"notes": ["The Born charges, as means over directions and each element's atoms, are 2.03 for Mg, 2.12 for Cd and −2.10 for S."]}, "run_times": {"this_property": ["r²SCAN+rVV10 finite-difference Γ-point phonons with their ground state (10 atoms, 100 k-points): 7.1 min on 16 vCPUs (AMD EPYC).", "r²SCAN DFPT permittivity and Born charges with their ground state (10 atoms, 100 k-points, 240-point k-mesh for the field's response in a reduced basis): 2.9 min on 16 vCPUs (AMD EPYC).", "Together these used 2.7 vCPU-hours."]}}